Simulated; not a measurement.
{"formula": "Zr5Fe", "space_group": "C2/m", "property": "magnetic ground state among collinear orders", "method": {"name": "r²SCAN", "program": "dft", "known_error": "On metals of V to Ni other than oxides and halides in our tests, it told rightly whether a magnet has a net moment or is an antiferromagnet in 82 of 96, made strong magnets' net moments 14% too large on average, and gave moments to 13 of 22 that have no magnetic order. Its competing phases and elements may have used any of our builds. Put on one zero, their energies agreed within 0.13 meV per atom in nine of ten, but about one magnetic run in fifty ended in another state."}, "notes": ["The moments are spins alone, and a site's is that within a sphere whose radius is about 0.4 of its atom's shortest bond.", "A label such as Zr2 counts that element's sites, in the structure's order.", "r²SCAN puts the magnetic metals Cr, Fe and Co too low in energy beside many of their compounds, so one that has been made can seem unstable, most of all where that element is among its competing phases.", "Plain r²SCAN's moments in the antiferromagnetic metals that we tested were about right where the measured ones are large, but 1 to 2 μB too high where those are about 2 μB or less. Plain r²SCAN also gives moments, small or large, to many metals that have no magnetic order."], "caution": "Some of these results are doubtful; see the notes after them.", "structure": {"cell": {"a": 10.929, "b": 3.305, "c": 7.467, "beta": 110.26}, "sites": [["Zr", "2a", 0, 0, 0], ["Zr", "4i", 0.3268, 0, 0.1882], ["Zr", "4i", 0.3648, 0, 0.6345], ["Fe", "2c", 0, 0, 0.5]], "relaxed_in": "r²SCAN", "starting_structure": "a calculated one from the Alexandria database"}, "values": {"magnetic_order": "antiferromagnetic", "kind_of_order_is_decided_in_this_method": true, "net_moment_μB_per_formula_unit": 0.0, "site_moments_μB": {"Zr2": [0.12, -0.12], "Zr3": [0.14, -0.14], "Fe": [1.6, -1.6]}, "list_of_orders": [{"order": "the ground state's order (spins opposed in none of the Fe–Fe pairs at 3.30 Å, all at 5.71 Å and none at 7.47 Å)", "energy_meV_per_magnetic_atom": -13.7}, {"order": "parallel spins", "energy_meV_per_magnetic_atom": 0}, {"order": "spins opposed in none of the Fe–Fe pairs at 3.30 Å, all at 5.71 Å and all at 7.47 Å", "energy_meV_per_magnetic_atom": 5.2}, {"order": "spins opposed in none of the Fe–Fe pairs at 3.30 Å, half at 5.71 Å and all at 7.47 Å", "energy_meV_per_magnetic_atom": 9.4}, {"order": "spins opposed in all of the Fe–Fe pairs at 3.30 Å, half at 5.71 Å and none at 7.47 Å", "energy_meV_per_magnetic_atom": 66}]}, "ground_state": {"method": "r²SCAN", "program": "dft", "energy_above_hull_meV_per_atom": 94}, "notes_on_the_results": {"notes": ["By their coarse meshes of k-points, the list's energies can be several meV off.", "Spins are parallel out to 3.30 Å, and opposed in all of the Fe–Fe pairs at 5.71 Å and in none at 6.61 Å. The spins form alternating (100) layers, 5.1 Å apart.", "This is the lowest state found from 14 collinear starts. The list's distances and energies, per Fe, are from rougher runs with fewer k-points, on the structure relaxed from parallel spins. With the full k-points, and relaxed only where that promised a gain, this state lies 12.3 meV per Fe below parallel spins. Relaxing this order promised next to no gain, so its structure is the one to which the parallel start relaxed. The list leaves out further states, from +31 up."]}}